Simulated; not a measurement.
{"formula": "Ba6Ru3O14", "space_group": "P3", "property": "lattice thermal conductivity", "of": {"temperature_K": 300}, "method": {"name": "the phonons' Boltzmann equation with three-phonon, four-phonon and isotope scattering but none by electrons or spins, and wave-like tunnelling between branches, on forces from r²SCAN", "program": "The DFT code, phono3py 4.13 and FourPhonon 1.3, with our own scripts for the force constants", "known_error": "In our tests near 300 K, some in PBEsol, crystals that were too anharmonic for this method or had imaginary modes came out at 0.3 to 4 times the measured value."}, "notes": ["The crystal is taken as perfectly ordered, and any mixing of its elements on one kind of site, as in a solid solution, would usually lower the conductivity, and greatly if their masses differ widely.", "An element's sites are numbered in the order in which the structure lists them.", "The supercells' electrons are smeared by 0.2 eV, which weakens any anomaly that comes from the Fermi surface.", "Wavevectors q are in the reciprocal axes of the conventional cell.", "The remaining notes are on the crystal's structure and ground state.", "Without a U, r²SCAN can turn an insulating oxide or halide with moments into a metal.", "r²SCAN can give a metal moments that are too large, or that the real one lacks, and can choose the wrong order."], "caution": "Some of these results are doubtful; see the notes after them.", "values": {"conductivity_W_per_m_K": null}, "structure": {"cell": {"a": 9.549, "c": 5.228}, "sites": [["Ba", "3d", 0.0096, 0.4399, 0], ["Ba", "3d", 0.3122, 0.2261, 0.465], ["Ru", "1a", 0, 0, 0.0238], ["Ru", "1b", "1/3", "2/3", 0.5598], ["Ru", "1c", "2/3", "1/3", 0.7047], ["O", "1a", 0, 0, 0.6836], ["O", "1b", "1/3", "2/3", 0.2195], ["O", "3d", 0.0549, 0.1949, 0.1644], ["O", "3d", 0.1997, 0.7297, 0.6879], ["O", "3d", 0.4681, 0.2713, 0.9133], ["O", "3d", 0.5276, 0.1348, 0.5017]], "relaxed_in": "r²SCAN", "starting_structure": "a calculated one from the Alexandria database"}, "ground_state": {"method": "r²SCAN", "program": "dft", "energy_above_hull_meV_per_atom": 99, "magnetic_order": "ferrimagnetic", "kind_of_order_is_decided_in_this_method": false}, "notes_on_the_results": {"notes": ["The conductivity isn't settled, since at 300 K the calculated widths of its phonons are on average 8.6% of their frequencies, and we trust this perturbation theory only up to 8%. The fitted force constants give no imaginary phonon.", "The solution itself came to 0.68 W/(m K), as a mean over directions. That and the figures below may be far off, and count as no values. In our tests, crystals that were too anharmonic mostly came out at 0.4 to 0.9 times their measured conductivities, but CuI at 4 times. The force constants were fitted to the forces in 48 randomly displaced supercells, without the long-range forces of Born charges, which need a gap.", "By direction, the solution came to 0.66 W/(m K) in the plane of a and b, and 0.73 along c.", "The forces are those of the ferrimagnetic state that was calculated, at 0 K. Its spins then have less symmetry than the crystal, so the fit averages the force constants over their domains, and misses the harmonic forces by 3.2%. Heat that the spins carry is left out, and so is their scattering of phonons. That scattering would lower the lattice's part, above all where the spins are disordered. In r²SCAN the crystal has no gap, or one of under 0.1 eV. Heat that electrons carry, which is most of a good metal's, is left out, and so is their scattering of phonons. In our test, InAs, InSb and black phosphorus, whose calculated gaps are under 0.1 eV, came within 13% of their measured conductivities. Cu, TiC and θ-TaN came within 15% of the lattice's part in published calculations that have that scattering, but W was 4 times as high. Al was about 2 to 3.5 times as high as published even without it. TiN, HfN, TaC and NbC, which were checked for their high values, were 4 to 9 times as high as published lattice parts.", "The heat capacity is 1.94 MJ/(m³ K). In displacements as large as classical thermal motion's, the cubic forces are 21% of the harmonic ones. The strongest bonds set that figure, which says little of a loosely held atom. Over all the modes, most of which carry little heat, the phonons' widths are on average 8.6% of their frequencies. Four-phonon collisions make 11% of the scattering of those that carry the heat.", "Half of the heat is carried by phonons below 31 cm⁻¹, and nine tenths below 249, in a spectrum that reaches 790 and whose widest gap runs from 568 to 658. Half is carried by free paths of over 9.5 nm, in modes that hold 0.48% of the heat capacity. Half is carried by phonons that are faster than 2.0 km/s, and half by those that live longer than 4.9 ps. These medians follow whichever modes still carry the heat, so more scattering can raise them.", "By frequency, in steps of 50 cm⁻¹ from zero, the shares of the heat are 74, 13, 2, 1, 1, 2, 1, 1 and 5%, with 2% above 450. By branch, counted from the lowest at each wavevector, the first 6 carry 24, 27, 20, 3, 2 and 2%, and the other 63 together 22%.", "These are the 8 modes with the largest shares of the heat on this mesh of 275 wavevectors, each with its number of equivalent wavevectors, its frequency, speed and lifetime, and their joint share: branch 2 at q = (1/5, 0, 0), ×6, 18 cm⁻¹, 2.2 km/s, 17 ps, 8.8%; branch 3 at q = (1/5, 0, 0), ×6, 31 cm⁻¹, 3.5 km/s, 6.2 ps, 8.3%; branch 1 at q = (0, 1/5, 1/11), ×6, 17 cm⁻¹, 2.1 km/s, 11 ps, 4.3%; branch 2 at q = (1/5, 0, 1/11), ×6, 20 cm⁻¹, 2.0 km/s, 11 ps, 3.8%; branch 1 at q = (1/5, 0, 0), ×6, 15 cm⁻¹, 2.0 km/s, 8.6 ps, 3.8%; branch 3 at q = (0, 1/5, 1/11), ×6, 36 cm⁻¹, 3.1 km/s, 4.0 ps, 3.5%; branch 3 at q = (0, 0, 1/11), ×2, 15 cm⁻¹, 2.7 km/s, 17 ps, 3.3%; branch 1 at q = (1/5, 0, 1/11), ×6, 14 cm⁻¹, 1.9 km/s, 10 ps, 3.1%. The modes nearest Γ also stand for the longer waves that the mesh misses, so their shares, and those of the lowest frequencies, depend on the mesh.", "It would be 8% higher without four-phonon scattering, the same with one isotope of each element, and the same by relaxation times, which treat every collision as resisting the flow. Tunnelling between modes gives 43% of it, or 0.29 W/(m K), which is left out of the shares of the heat above. Our own correction for the longest sound waves, which phono3py's mesh samples poorly, gives 11% of the conductivity. In grains of 100 nm, whose walls scatter every phonon, it is 0.63 W/(m K), or 93% as much. That includes 0.29 W/(m K) of tunnelling, which was calculated again with the walls' scattering added to the modes' widths. Of the heat in those grains, tunnelling aside, half is carried below 31 cm⁻¹ and nine tenths below 288, and the lowest three branches carry 67%. With tunnelling, the conductivity within such a grain is 0.60 W/(m K) along a, 0.60 along b and 0.68 along c. Tunnelling isn't calculated again for the mean values without four-phonon scattering and with one isotope of each element, but is held at 0.29 W/(m K).", "By the fitted force constants, the lowest optical mode at Γ is 50 cm⁻¹, with 47% of its kinetic energy on Ba (26% on Ba2 and 21% on Ba1), 30% on Ru (22% on Ru3) and 24% on O; and the lowest mode of the waves that double the cell, at L, is 27 cm⁻¹, with 70% of its kinetic energy on Ba (51% on Ba2 and 19% on Ba1), 18% on Ru (16% on Ru1) and 12% on O. Under 40 cm⁻¹ the fit can be off by tens of cm⁻¹, and can hide a weak instability. A mode can be low because its atoms are heavy, so these shares needn't show which atom is held most loosely.", "At 300 K its phonons are strongly damped. Heat then also shifts their frequencies, which is left out, and can change the value by a third or more.", "A separate calculation of its harmonic spectrum, by frozen waves, found no imaginary mode at its own wavevectors.", "The remaining notes are on the crystal's structure and ground state.", "A distortion to a lower symmetry strains the crystal by up to 0.6% and shifts atoms by up to 0.08 Å, which is averaged out in the structure that is given.", "The ground state's Fermi level lies about 0.1 eV above a gap of about 0.5 eV, with 1 electron between them for every 23 atoms, and about 0.5 eV below a gap of about 0.3 eV, with 3 holes between them for every 23 atoms.", "The ground state leaves out spin–orbit coupling, which is strong on Ru, and can change or remove the moments, and with them the order and any gap."]}, "run_times": {"this_property": ["Drawing of randomly displaced supercells: 4 s on 4 vCPUs (AMD EPYC).", "r²SCAN single point, 29 runs (spin-polarised): from 6.5 min (184 atoms, 12 k-points) to 15 min (230 atoms, 12 k-points) on 32 vCPUs (AMD EPYC), summing to 4.7 h.", "r²SCAN single point, 23 runs (spin-polarised): from 5.9 min (138 atoms, 9 k-points) to 15 min (230 atoms, 6 k-points) on 16 vCPUs (AMD EPYC), summing to 3.7 h.", "phono3py and FourPhonon, phonon Boltzmann transport with three-phonon scattering and randomly sampled four-phonon processes, after a fit of force constants to given forces (23 atoms, 275 three-phonon q-points): 9.0 min on 16 vCPUs (AMD EPYC).", "Together these used 211 vCPU-hours."]}}